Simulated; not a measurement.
{"case": "Al in place of Si at the interface of PdSi(001) on Si(111)", "method": "The results below are calculated by density functional theory, and not measured. Each follows the name of its functional. The learned potential PET-MAD relaxed 255 starting structures. From its lowest and displacements of the best, r²SCAN in our DFT code (PAW, 500 eV, Gaussian smearing of 0.1 eV) relaxed 16 to 0.02 eV/Å on a shifted 3×2 k-mesh, and gave the listed sites' values on 6×4. The slab has a dipole correction. Its two ends are held, at the distance that PET-MAD's relaxation or else the clean cell gave, unless r²SCAN's stress across it was over 0.3 GPa and so reset that. HSE06, also in our DFT code, ran on the whole cell at r²SCAN's structures. Its value is its difference from r²SCAN on 3×2, added to r²SCAN's. Taking that on 2×1 instead moves the energies and shifts that are given by up to 0.07 eV. For 4 of HSE06's sites our DFT code warned that a state with a gap or unpaired electrons might lie lower, which wasn't pursued. Band edges are the bulk crystal's in the same functional, placed in the cell by the potential at its atoms. For the lower density, only each region's lowest site, and any undistorted rival of a distorted one, were relaxed again by r²SCAN in a wider cell, with spin where they had it and values on 3×3. The meshes leave a change of under about 0.03 eV between the densities unresolved. A site has spin only where a moment is given. Nothing has spin–orbit coupling.", "check_against_measurements": "This method failed its check against measurements: r²SCAN missed 14 segregation and partition energies at silicides and germanides by 0.46 eV (root mean square), against 0.28 eV for guessing zero, though nearly all of those rest on one study each and about half weren't at equilibrium. Its shifts at the lowest site missed 22 measured changes in the effective barrier, mostly at unknown densities of dopant, by 0.26 eV, against 0.29 eV for guessing no change, and had the right sign for only 11 of the 15 that were 0.1 eV or more. No measurement tested the segregation energy from the semiconductor's interior, which site is lowest, the barriers themselves, or any value in HSE06 or at the lower density.", "numerical_checks": "In 24 cases at contacts, r²SCAN single points in VASP came within 0.08 eV of our DFT code's for one segregation energy each and any shift, and a finer k-mesh moved those by up to 0.04 eV. A longer search found no lower site for that energy but for a form of Se in Si that only a dense sheet can take. A slab thinner by a fifth moved four dopants' energies at one contact by up to 0.07 eV from the semiconductor's interior and 0.13 eV from the metal's.", "limits": "This is one ordered interface at 0 K, with one dopant atom in each cell. It has no steps, dislocations, vacancies, clusters or second phases, which can dominate a real sample, and nothing tests whether so much of the dopant would dissolve.", "interface": "Calculated figures here are r²SCAN's, unless another method is named. PdSi (MnP type, space group Pnma, with a = 5.58, b = 3.45 and c = 6.13 Å before straining) is laid with its (001) face on Si(111), and its [1 0 0] direction along the semiconductor's [1 −1 0]. The semiconductor has r²SCAN's own lattice, and the contact is strained to fit it, by +3.5% along that direction and −3.4% across it. This orientation was picked because it fits a small cell, and needn't be the one in which a real film grows. The Si ends in a plane of 6 Si. The next plane has 6 Si, and the one over it 4 Pd. At the interface, 2 Si lie off the contact's own sites, and are counted with it. The bonds from the semiconductor to the contact, up to 1.2 times the sum of the covalent radii, are 6 Si–Si of 2.33 to 2.38 Å. The slab has 29 Å of the semiconductor under 16 Å of the contact. The contact's far face is held on the strained crystal's sites, and is bare. Hydrogen closes every bond of the semiconductor's far face. The learned potential PET-MAD searched over where each crystal ends and how the two lie, with single atoms of Pd and Si added or removed, and r²SCAN relaxed 9 of its lowest structures. The lowest of those was taken. Short anneals with that potential then found no lower arrangement of the same atoms. The search may have missed a lower structure, and kept only abrupt ones, so any mixing or further reaction of the two crystals is left out. The structure wasn't compared with a measured one.", "definitions": "The segregation energy is that of the cell with Al on the lowest site found at the interface, less that with it on the lowest found in one side's interior, both in place of Si. It is negative where the dopant prefers the interface, which reaches from about 4.6 Å under the boundary to 4.0 Å over it. The boundary is the height at which Si, below, meets PdSi. The energies in sites count from that lowest site at the interface. Every cell is neutral and has one dopant, so in an interior too the dopants form a sheet. Its carriers can pass to the other side, 1 to 2 nm away, so that reference isn't a bulk crystal's at a set Fermi level. The shift is the doped cell's barrier for electrons less the clean cell's, from the electrostatic potential at the deep atoms of each side, so that it includes any band bending in the first 1 to 2 nm. The barrier for holes changes by as much the other way. A barrier lies between the Fermi level and a band edge of bulk Si, and is negative where the Fermi level is in that band. Al was also tried in place of Pd or as an interstitial, with DFT only where the potential put that near the lowest. Sites that replace different atoms are compared at the chemical potentials that the crystals Si and PdSi set.", "warnings": ["Some of these results are doubtful; see the notes after them."], "dopant_density_in_1e14_per_cm2": 1.3, "segregation_energy_eV": {"from the interior of Si": {"r2SCAN": -2.0, "HSE06": -2.23}, "from the interior of PdSi": {"r2SCAN": -0.14, "HSE06": -0.12}}, "electron_barrier_shift_eV": {"r2SCAN": 0.03, "HSE06": 0.04}, "lowest_site_at_the_interface": {"relaxed_in": "r2SCAN", "place": "the fourth atomic layer of PdSi", "sort": "in place of Si", "height_over_the_boundary_A": 3.2, "neighbours": "6 Pd at 2.57 to 2.79 Å", "replaces_atom": 138}, "partition_energy_eV": {"inside PdSi less inside Si": {"r2SCAN": -1.86, "HSE06": -2.11}}, "barriers_eV": {"r2SCAN": {"clean": {"for electrons": 0.53, "for holes": 0.25}, "doped": {"for electrons": 0.56, "for holes": 0.22}}, "HSE06": {"clean": {"for electrons": 0.71, "for holes": 0.44}, "doped": {"for electrons": 0.75, "for holes": 0.4}}}, "at_a_lower_density_in_r2SCAN": {"dopant_density_in_1e14_per_cm2": 0.65, "segregation_energy_eV": {"from the interior of Si": -1.99, "from the interior of PdSi": -0.13}, "electron_barrier_shift_eV": 0.02, "neighbours_at_the_interface": "6 Pd at 2.56 to 2.78 Å"}, "sites": [{"relaxed_in": "r2SCAN", "place": "the interior of Si", "sort": "in place of Si", "height_over_the_boundary_A": -14.5, "neighbours": "4 Si at 2.42 to 2.43 Å", "replaces_atom": 52, "counts_as_the_interface": false, "energy_eV": {"r2SCAN": 2.0, "HSE06": 2.23}, "raises_the_upper_ends_levels_against_the_lowers_by_eV": {"r2SCAN": -0.31}}, {"relaxed_in": "r2SCAN", "place": "the sixth atomic layer of Si", "sort": "in place of Si", "height_over_the_boundary_A": -8.2, "neighbours": "4 Si at 2.42 to 2.43 Å", "replaces_atom": 56, "counts_as_the_interface": false, "energy_eV": {"r2SCAN": 1.96}, "raises_the_upper_ends_levels_against_the_lowers_by_eV": {"r2SCAN": -0.26}}, {"relaxed_in": "r2SCAN", "place": "the third atomic layer of Si", "sort": "in place of Si", "height_over_the_boundary_A": -4.2, "neighbours": "4 Si at 2.42 to 2.48 Å", "replaces_atom": 119, "counts_as_the_interface": true, "energy_eV": {"r2SCAN": 1.72, "HSE06": 1.85}, "electron_barrier_shift_eV": {"r2SCAN": 0.23, "HSE06": 0.41}}, {"relaxed_in": "r2SCAN", "place": "the first atomic layer of Si", "sort": "in place of Si", "height_over_the_boundary_A": -1.0, "neighbours": "4 Si at 2.43 to 2.51 Å", "replaces_atom": 106, "counts_as_the_interface": true, "energy_eV": {"r2SCAN": 1.35}, "electron_barrier_shift_eV": {"r2SCAN": 0.19}}, {"relaxed_in": "r2SCAN", "place": "the first atomic layer of PdSi", "sort": "in place of Si", "height_over_the_boundary_A": 1.2, "neighbours": "1 Si at 2.44 Å and 4 Pd at 2.52 to 2.67 Å", "replaces_atom": 112, "counts_as_the_interface": true, "energy_eV": {"r2SCAN": 0.53}, "electron_barrier_shift_eV": {"r2SCAN": 0.08}}, {"relaxed_in": "r2SCAN", "place": "the first atomic layer of PdSi", "sort": "in place of Si", "height_over_the_boundary_A": 1.3, "neighbours": "2 Si at 2.49 to 2.62 Å and 4 Pd at 2.53 to 2.63 Å", "replaces_atom": 107, "counts_as_the_interface": true, "energy_eV": {"r2SCAN": 0.42}, "electron_barrier_shift_eV": {"r2SCAN": 0.01}}, {"relaxed_in": "r2SCAN", "place": "the fourth atomic layer of PdSi", "sort": "in place of Si", "height_over_the_boundary_A": 3.2, "neighbours": "6 Pd at 2.57 to 2.79 Å", "replaces_atom": 138, "counts_as_the_interface": true, "energy_eV": {"r2SCAN": 0.0, "HSE06": 0.0}, "electron_barrier_shift_eV": {"r2SCAN": 0.03, "HSE06": 0.04}}, {"relaxed_in": "r2SCAN", "place": "the fourth atomic layer of PdSi", "sort": "in place of Si", "height_over_the_boundary_A": 3.6, "neighbours": "6 Pd at 2.45 to 2.65 Å", "replaces_atom": 146, "counts_as_the_interface": true, "energy_eV": {"r2SCAN": 0.15}, "electron_barrier_shift_eV": {"r2SCAN": -0.01}}, {"relaxed_in": "r2SCAN", "place": "the interior of PdSi", "sort": "in place of Si", "height_over_the_boundary_A": 7.4, "neighbours": "6 Pd at 2.50 to 2.65 Å", "replaces_atom": 140, "counts_as_the_interface": false, "energy_eV": {"r2SCAN": 0.14, "HSE06": 0.12}}, {"relaxed_in": "r2SCAN", "place": "the interior of PdSi", "sort": "in place of Si", "height_over_the_boundary_A": 7.4, "neighbours": "6 Pd at 2.53 to 2.62 Å", "replaces_atom": 148, "counts_as_the_interface": false, "energy_eV": {"r2SCAN": 0.16}}], "change_in_an_electrons_potential_energy": {"about": "In r²SCAN, with the dopant on that lowest site: the median over the other atoms in slices of 4 Å, against the deep atoms of Si.", "height_over_the_boundary_A": [-30, -27, -23, -18, -14, -10, -6, -2, 2, 6, 10, 14, 17], "eV": [0.0, 0.0, 0.0, 0.0, 0.0, 0.0, 0.0, 0.0, 0.01, -0.01, -0.03, -0.03, -0.03]}, "structures": {"about": "Cartesian positions in Å, both relaxed in r²SCAN. The doped one has the lowest site at the interface, and began from PET-MAD's relaxed structure. Atoms count from 1.", "cell": [[0.0, 6.6678, 0.0], [-11.5489, 0.0, 0.0], [0.0, 0.0, 61.3548]], "boundary_z": 38.18, "held_atoms": [1, 2, 8, 9, 15, 16, 22, 23, 29, 30, 36, 37, 43, 44, 45, 46, 47, 48, 172, 173, 174, 176, 184, 185, 186, 188, 196, 197, 198, 200, 208, 209, 210, 212], "clean": ["Si -1.926 3.334 7.995", "Si -0.001 4.445 8.755", "Si -0.001 4.446 11.110", "Si -9.625 5.558 11.898", "Si -9.625 5.559 14.256", "Si -7.700 0.002 15.043", "Si -7.700 0.003 17.402", "Si -3.851 0.000 7.995", "Si -1.926 1.111 8.755", "Si -1.926 1.113 11.111", "Si -0.001 2.224 11.898", "Si -0.001 2.225 14.256", "Si -9.625 3.336 15.043", "Si -9.625 3.337 17.401", "Si -9.625 3.334 7.995", "Si -7.700 4.445 8.755", "Si -7.700 4.446 11.110", "Si -5.775 5.557 11.898", "Si -5.775 5.559 14.256", "Si -3.851 0.002 15.043", "Si -3.850 0.003 17.401", "Si -0.001 0.000 7.995", "Si -9.625 1.111 8.755", "Si -9.625 1.113 11.110", "Si -7.700 2.224 11.898", "Si -7.700 2.225 14.256", "Si -5.775 3.336 15.043", "Si -5.775 3.337 17.402", "Si -5.776 3.334 7.995", "Si -3.851 4.445 8.755", "Si -3.851 4.446 11.110", "Si -1.926 5.557 11.898", "Si -1.926 5.559 14.256", "Si -0.001 0.002 15.043", "Si -0.001 0.003 17.402", "Si -7.700 0.000 7.995", "Si -5.776 1.111 8.755", "Si -5.775 1.112 11.111", "Si -3.851 2.224 11.898", "Si -3.851 2.225 14.256", "Si -1.926 3.336 15.043", "Si -1.926 3.337 17.402", "H -1.926 3.334 6.500", "H -3.851 -0.001 6.500", "H -9.625 3.334 6.500", "H -0.001 -0.001 6.500", "H -5.776 3.333 6.500", "H -7.700 -0.001 6.500", "Si -5.775 1.114 18.189", "Si -5.775 1.115 20.547", "Si -3.851 2.227 21.334", "Si -3.851 2.229 23.693", "Si -1.926 3.339 24.480", "Si -1.926 3.341 26.839", "Si -11.547 4.447 27.627", "Si -11.545 4.444 29.986", "Si -9.631 5.577 30.769", "Si -7.700 4.448 18.189", "Si -7.700 4.450 20.547", "Si -5.775 5.560 21.335", "Si -5.775 5.561 23.694", "Si -3.850 0.006 24.477", "Si -3.849 0.007 26.834", "Si -1.927 1.119 27.628", "Si -1.930 1.121 29.988", "Si -0.003 2.219 30.784", "Si -1.926 1.114 18.189", "Si -1.926 1.116 20.547", "Si -0.001 2.226 21.335", "Si -0.001 2.227 23.694", "Si -9.624 3.340 24.477", "Si -9.623 3.341 26.834", "Si -7.702 4.453 27.628", "Si -7.704 4.455 29.988", "Si -5.778 5.553 30.784", "Si -3.851 4.448 18.188", "Si -3.850 4.450 20.547", "Si -1.925 5.560 21.334", "Si -1.925 5.562 23.692", "Si -0.002 0.004 24.483", "Si -0.002 6.673 26.843", "Si -9.625 1.120 27.622", "Si -9.625 1.124 29.979", "Si -7.691 2.227 30.759", "Si -9.625 1.114 18.188", "Si -9.625 1.116 20.547", "Si -7.700 2.227 21.334", "Si -7.699 2.228 23.692", "Si -5.776 3.338 24.483", "Si -5.776 3.339 26.843", "Si -3.851 4.454 27.622", "Si -3.851 4.458 29.979", "Si -1.917 5.561 30.759", "Si -0.001 4.448 18.189", "Si -0.001 4.449 20.547", "Si -9.625 5.561 21.334", "Si -9.625 5.563 23.693", "Si -7.700 0.005 24.480", "Si -7.700 0.007 26.839", "Si -5.773 1.113 27.627", "Si -5.770 1.110 29.986", "Si -3.856 2.243 30.769", "Si -9.635 5.587 33.127", "Si -7.700 0.013 33.917", "Si -7.686 6.671 36.282", "Si -5.719 1.027 37.101", "Si -5.433 0.413 39.387", "Si -0.005 2.212 33.150", "Si -9.611 3.353 33.843", "Si -9.598 3.362 36.170", "Si -7.735 4.469 37.114", "Si -8.080 4.982 39.400", "Si -5.780 5.546 33.150", "Si -3.837 0.019 33.843", "Si -3.824 0.028 36.170", "Si -1.961 1.135 37.114", "Si -2.306 1.648 39.400", "Si -7.686 2.226 33.112", "Si -5.791 3.323 33.984", "Si -5.789 3.310 36.386", "Si -3.845 4.499 36.980", "Si -4.143 4.900 39.253", "Si -1.912 5.560 33.112", "Si -0.016 6.657 33.984", "Si -0.014 6.643 36.386", "Si -9.620 1.165 36.980", "Si -9.918 1.566 39.253", "Si -3.861 2.253 33.127", "Si -1.925 3.347 33.917", "Si -1.911 3.337 36.282", "Si -11.493 4.361 37.101", "Si -11.207 3.747 39.387", "Pd -4.480 2.566 40.236", "Pd -1.830 0.810 43.236", "Pd -0.409 4.994 43.992", "Pd -3.297 6.633 40.865", "Si -4.213 1.601 42.523", "Si -0.886 5.898 41.494", "Si -2.752 5.779 44.770", "Si -2.339 1.685 45.599", "Pd -1.970 4.006 40.276", "Pd -10.531 2.555 43.311", "Pd -9.050 6.651 44.061", "Pd -0.342 1.663 40.860", "Si -1.318 3.245 42.532", "Si -9.581 0.917 41.841", "Si -11.443 0.759 44.762", "Si -11.026 3.394 45.608", "Pd -7.744 0.672 40.276", "Pd -4.756 5.889 43.311", "Pd -3.275 3.317 44.061", "Pd -6.117 4.997 40.860", "Si -7.093 6.579 42.532", "Si -3.806 4.251 41.841", "Si -5.669 4.093 44.762", "Si -5.251 0.060 45.608", "Pd -10.255 5.900 40.236", "Pd -7.604 4.144 43.236", "Pd -6.183 1.660 43.992", "Pd -9.071 3.299 40.865", "Si -9.988 4.935 42.524", "Si -6.660 2.564 41.494", "Si -8.527 2.445 44.770", "Si -8.113 5.019 45.599", "Pd -4.717 2.479 46.387", "Pd -1.850 0.833 49.458", "Pd -0.391 4.988 50.163", "Pd -3.285 6.643 47.084", "Si -4.209 1.606 48.684", "Si -0.909 5.883 47.860", "Si -2.754 5.746 50.933", "Pd -4.707 2.471 52.541", "Pd -3.263 6.639 53.249", "Si -4.197 1.589 54.855", "Si -2.345 1.709 51.794", "Si -0.895 5.871 54.020", "Pd -1.832 4.146 46.391", "Pd -10.503 2.495 49.464", "Pd -9.053 6.657 50.174", "Pd -0.382 1.648 47.083", "Si -1.323 3.267 48.684", "Si -9.568 0.873 47.870", "Si -11.417 0.745 50.932", "Pd -1.819 4.138 52.541", "Pd -0.376 1.638 53.249", "Si -1.310 3.256 54.855", "Si -11.009 3.379 51.796", "Si -9.556 0.870 54.020", "Pd -7.606 0.812 46.391", "Pd -4.729 5.829 49.464", "Pd -3.278 3.323 50.174", "Pd -6.156 4.982 47.083", "Si -7.097 6.600 48.684", "Si -3.794 4.207 47.870", "Si -5.643 4.079 50.932", "Pd -7.594 0.804 52.541", "Pd -6.150 4.972 53.249", "Si -7.085 6.590 54.855", "Si -5.234 0.045 51.796", "Si -3.782 4.204 54.020", "Pd -10.492 5.813 46.387", "Pd -7.624 4.167 49.458", "Pd -6.165 1.654 50.163", "Pd -9.059 3.309 47.084", "Si -9.983 4.940 48.684", "Si -6.683 2.549 47.860", "Si -8.528 2.413 50.933", "Pd -10.481 5.805 52.541", "Pd -9.037 3.305 53.249", "Si -9.972 4.923 54.855", "Si -8.119 5.043 51.794", "Si -6.669 2.537 54.020"], "doped": ["Si -1.926 3.334 8.023", "Si -0.001 4.445 8.783", "Si -0.001 4.445 11.137", "Si -9.625 5.556 11.923", "Si -9.624 5.556 14.280", "Si -7.700 -0.001 15.065", "Si -7.699 -0.001 17.422", "Si -3.851 0.000 8.023", "Si -1.926 1.111 8.783", "Si -1.926 1.111 11.137", "Si -0.001 2.222 11.923", "Si 0.000 2.222 14.280", "Si -9.624 3.333 15.065", "Si -9.624 3.333 17.422", "Si -9.625 3.334 8.023", "Si -7.700 4.445 8.783", "Si -7.700 4.445 11.137", "Si -5.775 5.556 11.924", "Si -5.775 5.556 14.280", "Si -3.850 -0.001 15.065", "Si -3.850 -0.001 17.422", "Si -0.001 0.000 8.023", "Si -9.625 1.111 8.783", "Si -9.625 1.111 11.137", "Si -7.700 2.222 11.923", "Si -7.700 2.222 14.280", "Si -5.775 3.333 15.065", "Si -5.774 3.333 17.422", "Si -5.775 3.334 8.023", "Si -3.851 4.445 8.783", "Si -3.850 4.445 11.137", "Si -1.926 5.556 11.923", "Si -1.925 5.556 14.280", "Si 0.000 -0.001 15.065", "Si 0.000 -0.001 17.422", "Si -7.700 0.000 8.023", "Si -5.775 1.111 8.783", "Si -5.775 1.111 11.137", "Si -3.850 2.222 11.924", "Si -3.850 2.222 14.280", "Si -1.925 3.333 15.065", "Si -1.925 3.333 17.422", "H -1.926 3.334 6.528", "H -3.851 -0.001 6.528", "H -9.625 3.334 6.528", "H -0.001 -0.001 6.528", "H -5.776 3.333 6.528", "H -7.700 -0.001 6.528", "Si -5.774 1.110 18.208", "Si -5.774 1.110 20.565", "Si -3.850 2.222 21.350", "Si -3.850 2.222 23.707", "Si -1.924 3.332 24.493", "Si -1.924 3.333 26.850", "Si -11.546 4.439 27.636", "Si -11.544 4.436 29.993", "Si -9.630 5.568 30.775", "Si -7.699 4.444 18.208", "Si -7.699 4.444 20.565", "Si -5.774 5.555 21.351", "Si -5.774 5.555 23.708", "Si -3.848 -0.001 24.490", "Si -3.848 0.000 26.846", "Si -1.926 1.111 27.638", "Si -1.927 1.111 29.997", "Si -0.002 2.211 30.791", "Si -1.925 1.110 18.208", "Si -1.925 1.110 20.565", "Si 0.000 2.221 21.351", "Si 0.000 2.221 23.708", "Si -9.623 3.333 24.490", "Si -9.622 3.334 26.845", "Si -7.701 4.445 27.638", "Si -7.703 4.446 29.996", "Si -5.777 5.545 30.792", "Si -3.850 4.444 18.208", "Si -3.849 4.444 20.564", "Si -1.924 5.555 21.350", "Si -1.924 5.555 23.707", "Si 0.000 -0.002 24.495", "Si 0.000 6.665 26.854", "Si -9.624 1.113 27.632", "Si -9.624 1.116 29.987", "Si -7.691 2.219 30.767", "Si -9.624 1.110 18.208", "Si -9.624 1.111 20.564", "Si -7.699 2.221 21.350", "Si -7.698 2.221 23.706", "Si -5.775 3.332 24.496", "Si -5.775 3.331 26.854", "Si -3.850 4.447 27.632", "Si -3.850 4.449 29.987", "Si -1.916 5.550 30.768", "Si 0.000 4.444 18.208", "Si 0.000 4.444 20.565", "Si -9.624 5.556 21.350", "Si -9.624 5.556 23.707", "Si -7.699 -0.001 24.493", "Si -7.699 -0.001 26.850", "Si -5.771 1.105 27.637", "Si -5.769 1.102 29.995", "Si -3.854 2.233 30.775", "Si -9.635 5.578 33.131", "Si -7.702 0.004 33.922", "Si -7.692 6.663 36.286", "Si -5.723 1.015 37.094", "Si -5.463 0.420 39.381", "Si -0.004 2.204 33.155", "Si -9.611 3.346 33.849", "Si -9.598 3.357 36.176", "Si -7.726 4.457 37.110", "Si -8.025 4.948 39.403", "Si -5.779 5.538 33.156", "Si -3.835 0.009 33.846", "Si -3.823 0.018 36.172", "Si -1.961 1.113 37.127", "Si -2.275 1.555 39.438", "Si -7.687 2.217 33.119", "Si -5.788 3.312 33.982", "Si -5.786 3.297 36.378", "Si -3.845 4.488 36.974", "Si -4.144 4.868 39.249", "Si -1.911 5.547 33.120", "Si -0.016 6.649 33.984", "Si -0.018 6.634 36.380", "Si -9.629 1.159 36.982", "Si -9.885 1.558 39.258", "Si -3.857 2.242 33.130", "Si -1.925 3.333 33.928", "Si -1.909 3.320 36.295", "Si -11.494 4.358 37.102", "Si -11.254 3.864 39.411", "Pd -4.478 2.541 40.258", "Pd -1.846 0.859 43.238", "Pd -0.399 4.997 43.994", "Pd -3.389 6.614 40.865", "Si -4.227 1.606 42.539", "Al -0.889 5.909 41.407", "Si -2.724 5.788 44.758", "Si -2.339 1.695 45.605", "Pd -2.021 3.919 40.233", "Pd -10.528 2.548 43.327", "Pd -9.024 6.658 44.073", "Pd -0.275 1.741 40.839", "Si -1.328 3.274 42.526", "Si -9.622 0.895 41.848", "Si -11.450 0.749 44.749", "Si -11.024 3.398 45.610", "Pd -7.734 0.668 40.305", "Pd -4.745 5.882 43.331", "Pd -3.293 3.321 44.076", "Pd -6.079 5.001 40.865", "Si -7.080 6.579 42.543", "Si -3.767 4.263 41.846", "Si -5.674 4.088 44.767", "Si -5.248 0.064 45.618", "Pd -10.149 5.900 40.196", "Pd -7.609 4.141 43.232", "Pd -6.188 1.656 44.009", "Pd -9.094 3.284 40.857", "Si -9.983 4.952 42.519", "Si -6.665 2.572 41.493", "Si -8.528 2.445 44.774", "Si -8.109 5.020 45.605", "Pd -4.718 2.483 46.401", "Pd -1.845 0.832 49.458", "Pd -0.389 4.990 50.166", "Pd -3.281 6.645 47.083", "Si -4.205 1.604 48.692", "Si -0.905 5.883 47.861", "Si -2.751 5.747 50.934", "Pd -4.706 2.471 52.541", "Pd -3.263 6.639 53.249", "Si -4.197 1.589 54.855", "Si -2.343 1.708 51.794", "Si -0.895 5.871 54.020", "Pd -1.832 4.150 46.393", "Pd -10.505 2.499 49.465", "Pd -9.053 6.661 50.179", "Pd -0.378 1.650 47.081", "Si -1.319 3.268 48.685", "Si -9.567 0.878 47.876", "Si -11.415 0.747 50.935", "Pd -1.819 4.138 52.541", "Pd -0.376 1.638 53.249", "Si -1.310 3.256 54.855", "Si -11.008 3.380 51.798", "Si -9.556 0.870 54.020", "Pd -7.603 0.815 46.406", "Pd -4.727 5.830 49.467", "Pd -3.274 3.324 50.176", "Pd -6.151 4.984 47.087", "Si -7.095 6.601 48.692", "Si -3.789 4.209 47.875", "Si -5.640 4.078 50.934", "Pd -7.594 0.804 52.541", "Pd -6.150 4.972 53.249", "Si -7.084 6.590 54.855", "Si -5.233 0.045 51.799", "Si -3.782 4.204 54.020", "Pd -10.486 5.821 46.390", "Pd -7.621 4.171 49.460", "Pd -6.163 1.655 50.169", "Pd -9.059 3.313 47.089", "Si -9.980 4.944 48.687", "Si -6.681 2.551 47.870", "Si -8.527 2.415 50.934", "Pd -10.481 5.805 52.541", "Pd -9.037 3.305 53.249", "Si -9.972 4.923 54.855", "Si -8.119 5.043 51.795", "Si -6.669 2.537 54.020"]}, "notes_on_the_results": {"warnings": ["On some of the other sites r²SCAN's Fermi level reaches a band edge, which limits their shifts."]}, "run_times": ["r²SCAN relaxation in our DFT code, 17 runs (212 atoms): 280 to 465 s each on 16 vCPUs (AMD EPYC).", "search of the dopant's sites with the learned potential PET-MAD (212 atoms): 915 s on 16 vCPUs (AMD EPYC).", "r²SCAN single point in our DFT code, 24 runs (212 atoms): 79 to 2,028 s each on 16 vCPUs (AMD EPYC).", "HSE06 single point in our DFT code, 5 runs (212 atoms): 331 to 393 s each on 32 vCPUs (AMD EPYC).", "HSE06 single point in our DFT code, 5 runs (212 atoms): 142 to 224 s each on 16 vCPUs (AMD EPYC).", "r²SCAN relaxation in our DFT code, 4 runs (424 atoms): 631 to 709 s each on 32 vCPUs (AMD EPYC).", "r²SCAN single point in our DFT code, 4 runs (424 atoms): 369 to 758 s each on 32 vCPUs (AMD EPYC).", "r²SCAN band edges of a bulk crystal in our DFT code, 2 runs (2 atoms): 5 s each on 16 vCPUs (AMD EPYC).", "HSE06 band edges of a bulk crystal in our DFT code (2 atoms): 7 s on 16 vCPUs (AMD EPYC)."]}